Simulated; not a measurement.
{"formula": "LaOsGe3", "space_group": "I4mm", "property": "electron–phonon coupling and superconductivity", "method": {"name": "Harmonic phonons and their coupling to the electrons by linear response in r²SCAN, without spin–orbit coupling, and then the isotropic Eliashberg equations, with an assumed μ* of 0.13, the conventional value (arXiv:cond-mat/9604124), which we take at the phonons' root mean square energy", "program": "dft", "known_error": "In our tests on 39 superconductors it gave 0.3 to 5.5 times the measured transition temperature, and typically 1.3 times, on 20 its λ was typically 1.5 times the value inferred from experiment, and a few metals that hardly superconduct, or don't, got transitions of up to 12 K."}, "notes": ["The mesh of phonons stands for a supercell 13 Å wide. The electrons' smearing of 0.4 eV, with which the phonons were calculated, can hide a weak charge-density wave. For the sums over the Fermi surface, the phonons and their coupling were interpolated onto a much denser mesh.", "Spin–orbit coupling is left out, which may matter with Os.", "A transition temperature of zero means that none was found down to 0.1 K.", "Our own script gets the gap at 0 K, which is Δ and not 2Δ, from the isotropic transition by Mitrović's fit, the coherence length from that gap, and the penetration depth from λ and the plasma energy, as means over directions for a crystal without defects."], "caution": "Some of these results are doubtful; see the notes after them.", "structure": {"cell": {"a": 4.452, "c": 10.18}, "sites": [["La", "2a", 0, 0, 0], ["Os", "2a", 0, 0, 0.3396], ["Ge", "2a", 0, 0, 0.5723], ["Ge", "4b", 0, 0.5, 0.2389]], "relaxed_in": "r²SCAN", "starting_structure": "a calculated one from the Materials Project"}, "values": {"electron_phonon_coupling_lambda": 0.39, "lambda_by_the_element_that_moves": {"La": 0.09, "Os": 0.08, "Ge": 0.22}, "three_lowest_branches_share_of_lambda_percent": 23, "most_strongly_coupled_share_of_the_zone_that_gives_half_of_lambda_percent": 45, "superconducting_temperature_K": 0.22, "superconducting_temperature_at_other_mu_star_K": {"0.10": 0.55, "0.16": 0}, "superconducting_temperature_anisotropic_K": 0.25, "superconducting_temperature_by_mcmillans_formula_K": 0.25, "superconducting_temperature_by_allen_and_dynes_formula_K": 0.25, "superconducting_gap_meV": 0.034, "london_penetration_depth_nm": 62, "coherence_length_nm": 2400, "sommerfeld_coefficient_with_phonon_enhancement_mJ_per_K2_per_mol_of_formula_units": 6.4, "states_of_both_spins_at_fermi_level_per_eV_per_atom": 0.39, "plasma_energy_eV": 3.7, "root_mean_square_fermi_speed_1e6_m_per_s": 0.53, "coupling_weighted_logarithmic_mean_phonon_energy_meV": 14, "coupling_weighted_root_mean_square_phonon_energy_meV": 17, "lambda_times_mean_square_phonon_energy_meV2": 110, "phonon_energy_below_which_half_of_lambda_lies_meV": 14, "highest_phonon_energy_meV": 34}, "ground_state": {"method": "r²SCAN", "program": "dft", "energy_above_hull_meV_per_atom": 0, "magnetic_order": "none"}, "notes_on_the_results": {"notes": ["The anisotropic transition temperature is from equations that let the gap vary over the Fermi surface, and follow the density of states away from the Fermi level. At a quarter of that temperature, the middle 90% of the states at the Fermi level have gaps of 0.031 to 0.046 meV, a spread of 44% of their mean. With a transition under 1 K, that spread is unsure, and isn't among the values.", "With an eighth of the points on the mesh for the Fermi surface, λ comes out within 1%, and the transition within 0.1 K. The full mesh's density of states is within 3% of the converged one. The phonons' own mesh wasn't refined. At q = (0.5, 0, 0.5) in the reciprocal axes of the cell that is given, where a distortion would double the primitive cell, the phonons are merely interpolated, so an instability there could be missed."]}, "run_times": {"this_property": ["r²SCAN single point, 2 runs (5 atoms): 7 s (5×5×5 k-mesh) and 14 s (864 k-points) on 4 vCPUs (Intel Xeon).", "r²SCAN relaxation (5 atoms, 400 k-points, 3 steps): 17 s on 4 vCPUs (Intel Xeon).", "r²SCAN DFPT electron–phonon coupling with its ground state, Boltzmann resistivity and Eliashberg equations (5 atoms, 432 k-points, 16-point q-mesh, 8,192-point fine k- and q-mesh): 51 min on 16 vCPUs (Intel Xeon).", "Together these used 14 vCPU-hours."]}}